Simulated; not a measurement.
{"formula": "YAlTiO5", "space_group": "Pbam", "property": "dielectric response", "method": {"name": "r²SCAN perturbation theory, at 0 K", "program": "dft", "known_error": "In our tests against measurements, in r²SCAN, electronic permittivities under 5, in transition metals' compounds, were typically 10% off (4 crystals), and static ones under 20 were 4% off (85, mostly measured at room temperature)."}, "notes": ["The indices and the reflectance, at normal incidence, hold well below the gap and above the vibrations, and the polarisability is by Clausius and Mossotti's relation. A single permittivity is a mean over directions, and the single index and the reflectance follow from the mean electronic permittivity. The principal indices are listed lowest first, and the birefringence is their spread.", "Tensors have x along a and y in the plane of a and b, and a Born tensor is that of the atom at its site's listed position, with a row for each direction of the field. An element's sites are numbered in the structure's order.", "The listed frequencies are harmonic, at Γ and transverse, with each degenerate set given once. Stability away from Γ wasn't calculated.", "The remaining notes are on the crystal's structure and ground state.", "In a wide-gap oxide of Ti, V, Nb, Ta, Mo or W, the gap in r²SCAN is typically 0 to 15% below the measured edge of absorption, by our tests."], "caution": "Some of these results are doubtful; see the notes after them.", "values": {"static_permittivity": 15.0, "electronic_permittivity": 4.19, "ionic_permittivity": 10.9, "refractive_index": 2.05, "principal_refractive_indices": [2.006, 2.055, 2.078], "birefringence": 0.072, "reflectance_below_the_gap": 0.118, "electronic_polarisability_Å3_per_formula_unit": 10.8, "static_permittivity_tensor": [[13.4, 0, 0], [0, 15.7, 0], [0, 0, 16.0]], "electronic_permittivity_tensor": [[4.02, 0, 0], [0, 4.32, 0], [0, 0, 4.22]], "born_charges_e": [{"site": "Y", "mean": 3.94, "tensor": [[3.9, -0.04, 0], [-0.67, 3.89, 0], [0, 0, 4.03]]}, {"site": "Al", "mean": 3.32, "tensor": [[3.32, 0.21, 0], [-0.21, 3.61, 0], [0, 0, 3.04]]}, {"site": "Ti", "mean": 4.26, "tensor": [[3.56, 0.09, 0], [0.13, 4.57, 0], [0, 0, 4.65]]}, {"site": "O1", "mean": -2.35, "tensor": [[-1.73, -0.52, 0], [-0.5, -2.61, 0], [0, 0, -2.72]]}, {"site": "O2", "mean": -2.27, "tensor": [[-1.95, 0.11, 0], [0.34, -2.76, 0], [0, 0, -2.1]]}, {"site": "O3", "mean": -2.13, "tensor": [[-3.32, -0.86, 0], [-0.69, -1.6, 0], [0, 0, -1.46]]}, {"site": "O4", "mean": -2.39, "tensor": [[-1.89, -0.01, 0.03], [0.1, -2.56, 0.94], [0.02, 0.93, -2.72]]}], "infrared_active_frequencies_cm-1": [118, 152, 178, 186, 191, 193, 210, 237, 250, 286, 297, 313, 315, 351, 371, 394, 401, 405, 424, 425, 463, 467, 470, 498, 509, 513, 517, 552, 572, 644, 671, 677, 730, 731, 787, 788], "permittivity_that_each_adds": [0.24, 0.13, 1.17, 1.56, 0.27, 0.36, 0.22, 0.03, 0.02, 0.59, 0.19, 0.05, 0.07, 0.47, 0.0, 0.04, 0.56, 0.49, 0.0, 0.9, 0.01, 0.77, 0.89, 0.08, 0.01, 0.05, 0.56, 0.59, 0.03, 0.07, 0.13, 0.11, 0.05, 0.04, 0.0, 0.08], "other_optical_frequencies_cm-1": [132, 143, 152, 162, 165, 173, 175, 176, 211, 219, 233, 235, 241, 243, 246, 289, 289, 303, 305, 308, 312, 342, 345, 351, 367, 371, 376, 394, 398, 399, 426, 451, 451, 457, 470, 476, 484, 503, 507, 514, 515, 524, 536, 558, 561, 571, 576, 609, 617, 617, 636, 652, 666, 733, 778, 869, 909], "highest_polar_longitudinal_frequency_cm-1": 866}, "structure": {"cell": {"a": 7.351, "b": 8.407, "c": 5.659}, "sites": [["Y", "4g", 0.1411, 0.3296, 0], ["Al", "4e", 0, 0, 0.243], ["Ti", "4h", 0.1236, 0.6464, 0.5], ["O", "4f", 0, 0.5, 0.2775], ["O", "4g", 0.1599, 0.0583, 0], ["O", "4h", 0.1496, 0.0723, 0.5], ["O", "8i", 0.1084, 0.7945, 0.2511]], "relaxed_in": "r²SCAN", "starting_structure": "a guess, made by putting other elements into another crystal's structure, and relaxing or resizing it with learned potentials"}, "ground_state": {"method": "r²SCAN", "program": "dft", "energy_above_hull_meV_per_atom": 0, "magnetic_order": "none"}, "notes_on_the_results": {"notes": ["The k-mesh may be coarse for the vibrations. It wasn't refined further, since a small error in their forces would change the static permittivity by under 4%.", "Of the 10.9 that the ions add to the mean permittivity, 1.56 comes from the vibration at 186 cm⁻¹ (kinetic energy 41% Y, 36% O and 23% Al), 1.17 from that at 178 cm⁻¹ (44% Y, 30% Ti and 21% O) and 0.90 from that at 425 cm⁻¹ (62% O and 32% Al). The lowest vibration that adds 0.1 or more is at 118 cm⁻¹ (42% Y, 39% O and 13% Al), and adds 0.24. The polar vibrations' mean frequency, weighted by what each adds and taken over inverse squares, is 254 cm⁻¹.", "The lowest optical vibration's kinetic energy is 42% Y, 39% O and 13% Al, and the highest one's 83% O and 16% Ti.", "The structure's symmetry forbids piezoelectricity."]}, "run_times": {"this_property": ["r²SCAN DFPT Γ-point phonons, permittivity and Born charges with their ground state (32 atoms, 24 k-points, further k-points of its own for the field's response): 66 s on 16 vCPUs (AMD EPYC)."]}}